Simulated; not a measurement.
{"material": "amorphous B₆₅Al₃₅ oxide", "nominal_atomic_percent": {"Al": 14.0, "B": 26.0, "O": 60.0}, "how_its_cells_were_made": "The learned potential PET-MAD-S 1.6 cooled 6 melts of about 100 atoms (starting temperature 3100 to 3500 K) at 87 to 97 K/ps, with its pressure corrected to DFT's, to 45% of their starting temperature, and then to 300 K in a few ps. VASP, in r²SCAN+rVV10 without spin, then relaxed each glass's atoms and volume at 0 K. Springs kept the hot anions from pairing. So fast a quench leaves more disorder than a real glass has, and the composition may really crystallise or unmix.", "cell": "Number 5 of 6. One cell's values scatter about the glass's.", "atoms_in_the_cell": {"Al": 14, "B": 26, "O": 60}, "structure": {"method": "A learned potential's quench, last relaxed in r²SCAN+rVV10 by our DFT code.", "cubic_cell_side_angstrom": 10.421, "positions_angstrom": {"Al": [[5.37, 9.58, 9.81], [7.47, 0.5, 8.66], [7.67, 3.78, 4.9], [4.12, 4.37, 9.82], [5.7, 9.66, 2.15], [8.22, 0.88, 3.18], [2.14, 8.18, 4.55], [8.53, 5.78, 2.79], [9.55, 10.4, 5.9], [7.03, 6.8, 5.19], [6.61, 5.74, 9.39], [5.88, 1.94, 4.02], [8.91, 4.95, 7.13], [9.56, 8.34, 4.25]], "B": [[4.9, 1.82, 8.7], [8.18, 2.11, 7.11], [0.54, 3.01, 8.84], [1.83, 0.34, 5.86], [3.08, 8.06, 9.58], [8.4, 3.41, 9.18], [3.46, 0.7, 1.14], [2.56, 6.14, 0.81], [2.54, 2.45, 2.47], [9.77, 7.48, 1.0], [0.59, 8.24, 9.27], [6.63, 8.23, 7.48], [4.14, 1.3, 6.29], [2.0, 4.1, 7.07], [8.63, 1.64, 0.48], [7.56, 8.09, 0.55], [1.52, 1.82, 0.4], [0.85, 6.4, 2.81], [9.69, 7.88, 7.3], [4.98, 4.86, 3.92], [4.92, 6.36, 7.69], [2.85, 3.8, 4.72], [10.21, 4.9, 4.6], [2.71, 6.48, 6.66], [5.85, 5.06, 1.66], [4.87, 7.46, 3.75]], "O": [[9.23, 6.67, 7.49], [2.33, 5.37, 7.38], [6.8, 9.23, 8.4], [1.92, 6.35, 1.97], [1.64, 3.3, 8.13], [9.91, 6.38, 1.86], [6.52, 9.01, 0.68], [8.33, 7.12, 3.98], [4.17, 8.65, 9.07], [5.55, 6.3, 4.3], [0.75, 5.39, 3.77], [8.99, 1.42, 1.78], [8.52, 3.14, 6.36], [5.62, 4.95, 0.29], [3.21, 7.24, 0.23], [2.92, 0.78, 6.59], [2.73, 4.93, 0.21], [2.19, 3.48, 5.87], [1.94, 9.86, 4.85], [8.44, 0.56, 10.08], [9.66, 8.59, 6.06], [9.76, 3.61, 8.54], [4.78, 4.89, 2.49], [10.09, 8.68, 8.35], [7.49, 5.29, 5.92], [3.57, 7.63, 3.79], [8.41, 2.97, 0.08], [7.09, 5.36, 2.06], [9.02, 4.47, 3.88], [6.14, 6.99, 7.99], [10.25, 4.88, 5.92], [0.59, 0.79, 6.24], [3.83, 4.72, 4.72], [4.89, 5.24, 8.46], [1.87, 7.23, 5.97], [4.31, 2.69, 9.52], [3.61, 1.58, 2.19], [1.89, 8.31, 8.92], [5.97, 3.77, 4.21], [0.66, 7.78, 3.52], [4.05, 6.88, 6.83], [5.74, 8.36, 3.24], [6.87, 8.25, 6.17], [1.54, 2.57, 1.54], [7.45, 7.0, 10.24], [8.27, 0.72, 6.91], [9.08, 10.07, 4.16], [5.72, 0.81, 9.26], [8.71, 8.33, 1.27], [0.62, 2.09, 9.85], [0.26, 7.68, 0.06], [7.66, 2.32, 8.36], [7.65, 2.05, 4.35], [4.68, 1.33, 5.04], [7.8, 4.66, 8.72], [2.4, 0.75, 0.29], [6.42, 0.65, 2.83], [2.48, 3.07, 3.63], [4.88, 1.85, 7.33], [4.41, 10.14, 1.0]]}}, "density": {"method": "The volume that VASP's r²SCAN+rVV10 gave after the learned potential's quench.", "known_error": "It was 4% from the measured density (root mean square) in 45 oxide glasses and dense films.", "g_per_cm3": 2.37}, "thermal_conductivity": {"method": "Calculated by the harmonic theory of Allen and Feldman, in r²SCAN+rVV10 without spin, by our plane-wave PAW DFT code. That relaxed the cell's atoms again at its volume, to 0.003 eV/Å, and found its force constants by perturbation theory, at 500 eV and Γ. They were interpolated to 4×4×4 wavevectors, with the long-ranged forces of the Born charges. A mode's diffusivity sums its couplings to the others by the heat flux, and we gave that sum's delta function a Gaussian's standard deviation of 1.9 meV, which is four spacings of the lower half of the modes. The modes have Bose–Einstein statistics, and the structure is frozen at every temperature. Anharmonicity, the long free paths of sound waves, any electrons' heat and a film's interfaces are left out.", "known_error": "It usually reads low, and it failed its check on films. For about 55 bulk oxide glasses at room temperature, it gave a median 0.8 of the measured value, and 0.65 to 1.1 for eight in ten. About a quarter of those were measured as diffusivities, which we multiplied by our own heat capacities. For 19 oxide and nitride films the median was 0.8 too, but that range was 0.5 to 1.6, and it predicted the changes between one laboratory's films no better than assuming none. In–Zn and In–Ga–Zn oxides read 0.45 to 0.75, and no oxide of Hf or Zr could be checked. Other temperatures are nearly unchecked, and the cold values can be much lower still, as Si₃N₄'s was at 100 K.", "at_300_k_w_per_m_k": 0.811, "along_x_y_and_z_at_300_k_w_per_m_k": [0.798, 0.81, 0.825], "by_temperature_w_per_m_k": {"100 K": 0.368, "150 K": 0.52, "200 K": 0.64, "250 K": 0.735, "300 K": 0.811, "400 K": 0.923, "500 K": 0.999, "600 K": 1.05}}, "dielectric_response": {"method": "Perturbation theory in r²SCAN+rVV10 by our DFT code, on a shifted 2×2×2 mesh, with the ions' part from the harmonic modes at Γ. One soft mode can dominate that part in a cell.", "known_error": "These weren't themselves checked against measurements. In 356 oxide cells both constants were a median 2% above those of a method in VASP, whose static constant erred by about 25% against measured oxides. That one was 1.6 to 1.8 times too high for five of nine films with much La or Zr, and only 0.4 to 0.6 of the four highest measured constants, those of Nb₂O₅, SrTa₂O₆, LaLuO₃ and a bismuth borate.", "electronic_dielectric_constant": 2.43, "static_dielectric_constant": 4.94, "mean_born_charges_e": {"Al": 2.77, "B": 2.29, "O": -1.64}}, "run_times": ["r²SCAN+rVV10 relaxation, perturbation theory with a field and Allen–Feldman sums in our DFT code (100 atoms): 354 s on 16 vCPUs (AMD EPYC)."]}